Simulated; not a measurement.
{"step": "Ru(C6H6)(tmm)* → Ru(CH2C(CH)CH2)(C6H6)* + H*", "covered_by": "H*, 16 in the cell, or 10.1 a nm²", "abbreviations": {"tmm": "trimethylenemethane, C4H6", "C6H6": "benzene, C6H6"}, "face": "Ru(0001)", "about": "Part of a network of reactions for the thermal atomic layer deposition of Ru on itself. The slab was cut from the crystal at rev-vdW-DF2's lattice (a = 2.711, c = 4.276 Å), and is 6.4 Å thick, with its lowest 50% of atoms held. In rev-vdW-DF2's tests of this slab with Cl, CO and an adatom, a finer k-mesh than the energies' moved an energy of adsorption by up to 0.01 eV (0.5%), a wider cell (where the site was the same) by 0.01 eV (0.6%), and more held layers by 0.07 eV (3.3%), where the percentages are of those energies' mean size.", "method": "Plane-wave PAW DFT in our DFT code. rev-vdW-DF2 made the structures and vibrations, from starts that learned potentials proposed, and r²SCAN+rVV10, optB88-vdW and RPBE are single points on those structures. optB88-vdW is close kin to rev-vdW-DF2, so their agreement shows little. RPBE has no dispersion, so it binds large fragments too weakly, to the slab and to each other. A star marks what is adsorbed. Energies are electronic, with no zero-point energy unless they say so. PET-MAD ran with D3 dispersion. The slab is Ru100, with its lowest 50 atoms held, in a cell of 1.59 nm² by 27.5 Å, with a dipole correction. Its k-mesh is 2×2 shifted for structures and 3×3 shifted for energies, which are extrapolated from a Gaussian smearing of 0.2 eV. Each energy had a search for lower electronic states. rev-vdW-DF2's also tested for a magnet, and the other methods have spin only where it found one. In a bond or a structure the slab's atoms are marked (s) and the layer's (l), and z is from the slab's highest atom under the layer alone. Atoms count as bonded within 1.22 times the sum of their covalent radii plus 0.1 Å, and hollows of different stacking aren't told apart. Wavenumbers are with the slab held still, so by the reduced mass the stretch of a bond to one of its atoms is too low, by up to about half where that atom is much the lighter. The layer is held still too, so the stretch of a heavy atom's bond to one of its light atoms can be several times too low. The layer's copies are spectators, and whatever the equation names is added to them. Every structure has that same count, which stay whole on the slab but are arranged anew, and its energy is taken against the layer alone, as its own search arranged it, which needn't be the lowest way. What is added can squeeze the spectators into the rest of a small cell, which can cost more than on a wide face at this coverage. Only a metal atom that is added, bare or in a complex, may bond to spectators, and not if one of its ligands is their like. Any other bond to one counts as another species, and so as another step. Whether such a layer would form, or last at a process's temperature, isn't tested here. Each reactant and product is at its lowest found, in a cell of its own with the whole layer. But Ru(C6H6)(tmm)* was sought by landing the free molecule, so a lower form may lie behind a barrier. A path may pass through such a form, and the values still count from the given one.", "the_layer_alone_in_rev-vdW-DF2": {"copies_by_their_bonds": {"H to 3 Ru": 16}}, "search": "The learned potential PET-MAD began 18 scans and 40 guesses with the bonds half made, tried tops in 64 further arrangements of the spectators, and refined the lowest. DFT tried 3 of its lowest paths, and a lower one may exist. Moves between sites, of the spectators too, are taken to be faster than the step.", "known_errors": ["Against 15 barriers of small molecules on Ru, Rh, Ir and NiAl, derived from measurements (three are those of functionals that match molecular beams, one of them RPBE), the mean absolute error was 0.41 eV (46% of the mean size) in rev-vdW-DF2, 0.50 (55%) in r²SCAN+rVV10, 0.35 (39%) in optB88-vdW and 0.16 (18%) in RPBE. On average rev-vdW-DF2 put the 7 from the gas 0.56 eV (77%) too low, the 5 splittings on the surface 0.29 eV (31%) too low and the 3 recombinations 0.28 eV (22%) too high. In rev-vdW-DF2, 29 differences between them of over 0.2 eV (0.87 on average) were 58% off, and 86% had the right sign. So rev-vdW-DF2 missed our pass mark (0.2 eV and 25%, with differences under 50% off and 85% right in sign). RPBE met it. Trends between faces are barely tested. No measured case had a halogen, a precursor or a large ligand, or was on Mo or a silicide.", "In all 26 whole reactions that were checked against tabulated enthalpies (of metal halides, carbonyls and RuO₄), all four methods put the way from the gaseous precursor to the film too far uphill, by a mean 1.6 to 1.9 eV a molecule (47% to 57% of the mean size). Their spread doesn't show this error, and how it's shared among the steps is unknown.", "That check is of clean faces. Among spectators only two values were checked, water's binding among O on Ru and CO's barrier to burning among O on Rh (with 0.44 of a layer, against the measured 0.5), and the mean absolute error was 0.18 eV (20% of the mean size) in rev-vdW-DF2, 0.33 (37%) in r²SCAN+rVV10, 0.18 (21%) in optB88-vdW and 0.27 (30%) in RPBE. These are too few for a pass.", "A lower arrangement may exist. A fragment that is no step's reactant has seldom had such a start.", "Of 161 random states and tops on covered faces, a search twice as long from another seed found one lower by over 0.1 eV for 29 (18%), by 1.12 eV at most, and only a higher one for 25. It found one for 1 of the 2 that had none.", "In 14 random cases with no spin in the narrower cells, VASP's r²SCAN+rVV10 gave the saddles' heights over their two ends within 0.008 eV of this program's on average (1.0% of their mean size), and 0.04 eV at worst."], "outcome": "The top is a saddle that was converged on DFT's forces, with a negative curvature along its mode. DFT relaxations from its two sides gave the structures before and after it. Those could stop at 0.05 eV/Å, so either may be a shelf and no true minimum.", "top_above_the_reactants_eV": {"covered": {"rev-vdW-DF2": 0.61, "r²SCAN+rVV10": 0.7, "optB88-vdW": 0.61, "RPBE": 0.34, "range": "0.36 eV, 64% of their mean size (0.09 eV without RPBE)"}, "clean": {"rev-vdW-DF2": 0.62, "r²SCAN+rVV10": 0.66, "optB88-vdW": 0.66, "RPBE": 0.4}}, "top_above_the_free_molecule_eV": {"covered": {"rev-vdW-DF2": -0.88, "r²SCAN+rVV10": -1.17, "optB88-vdW": -0.78, "RPBE": 0.83, "range": "2.00 eV, 219% of their mean size (0.39 eV without RPBE)", "signs": "differ, but only by RPBE's"}, "clean": {"rev-vdW-DF2": -1.12, "r²SCAN+rVV10": -1.44, "optB88-vdW": -0.98, "RPBE": 0.59}}, "rise_of_the_top_from_the_clean_face_eV": {"rev-vdW-DF2": 0.23, "r²SCAN+rVV10": 0.27, "optB88-vdW": 0.2, "RPBE": 0.24, "range": "0.07 eV, 30% of their mean size (0.07 eV without RPBE)", "signs": "agree"}, "rates": {"about": "By transition-state theory, at kT/h over the highest in free energy of the top and the two sides, with no tunnelling, diffusion or count of equivalent paths. Where two fragments meet, a constant is per site, and is to be multiplied by both coverages. The adsorbate's atoms vibrate harmonically on a rigid slab, with imaginary modes and those under 50 cm⁻¹ raised to that, which understates the entropy of what is loosely bound. They leave out the layer's own vibrations and the entropy of its arrangements. The products apart have no energy here, so no rise to them is counted.", "°C": [200, 300, 400], "forward": {"rev-vdW-DF2_zero_point_change_to_the_top_eV": -0.16, "rev-vdW-DF2_prefactor_over_the_top_at_300_°C_per_s": "4.2e+12", "log10_rate_constant_per_s": {"rev-vdW-DF2": [7.8, 8.7, 9.3], "r²SCAN+rVV10": [6.8, 7.8, 8.6], "optB88-vdW": [7.8, 8.6, 9.3], "RPBE": [10.7, 11.1, 11.3], "range": [3.9, 3.3, 2.7], "range_without_RPBE": [1.0, 0.9, 0.7]}}, "from_the_gas": {"about": "Of an ideal gas that is trapped at every collision, and then either leaves or takes this step, on 15 sites a nm². It assumes a free way to where the path begins, which may be a ready hole in the layer, so the real chance may be orders of magnitude lower.", "collisions_per_site_and_s_at_10_Pa": [5300.0, 4800.0, 4400.0], "log10_chance_per_collision_if_the_way_in_is_free": {"rev-vdW-DF2": [0.0, 0.0, 0.0], "r²SCAN+rVV10": [0.0, 0.0, 0.0], "optB88-vdW": [0.0, 0.0, 0.0], "RPBE": [-11.7, -10.4, -9.4], "range": [11.7, 10.4, 9.4], "range_without_RPBE": [0.0, 0.0, 0.0]}}}, "in_rev-vdW-DF2": {"apart": {"Ru(C6H6)(tmm)*": "C to 1 Ru (×6)", "H*": "H to 3 Ru"}, "along_the_path": {"before": {"eV_against_the_top_on_the_structures_mesh": -0.2, "parting_C2–H3_Å": 1.17, "bonded": "C to 3 Ru; H to 1 Ru (×2); C to 1 Ru"}, "top": {"eV_against_the_top_on_the_structures_mesh": 0.0, "parting_C2–H3_Å": 1.55, "bonded": "C to 3 Ru; H to 1 Ru (×2); C to 1 Ru"}, "after": {"eV_against_the_top_on_the_structures_mesh": -0.75, "parting_C2–H3_Å": 3.1, "bonded": "C to 3 Ru; H to 3 Ru; H to 1 Ru; C to 1 Ru"}}, "at_the_top": {"bonds_to_the_slab_Å": {"C2–Ru(s)": [2.09, 2.19, 2.23], "H3–Ru(s)": [1.69], "H4–Ru(s)": [1.87], "C5–Ru(s)": [2.45]}, "own_bonds_Å": {"Ru1–C2": 2.34, "C2–H4": 1.2, "Ru1–C5": 2.07, "C2–C5": 1.51, "Ru1–C6": 2.17, "C5–C6": 1.45, "Ru1–C9": 2.16, "C5–C9": 1.44, "Ru1–C12": 2.27, "Ru1–C14": 2.25, "C12–C14": 1.42, "Ru1–C16": 2.27, "C14–C16": 1.42, "Ru1–C18": 2.21, "C16–C18": 1.42, "Ru1–C20": 2.2, "C18–C20": 1.43, "Ru1–C22": 2.2, "C12–C22": 1.42, "C20–C22": 1.43}, "bader_charge_e": -0.08, "bader_charges_e": {"Ru1": 0.69, "C2": -0.44, "C5": -0.13, "C6": -0.14, "C9": -0.14, "C12": -0.08, "C14": -0.08, "C16": -0.08, "C18": -0.07, "C20": -0.09, "C22": -0.07}, "work_function_eV": {"the_layer_alone": 5.28, "with_it": 4.02}, "wavenumbers_cm-1": "812i 34 35 48 68 72 121 140 219 246 292 331 339 364 394 401 409 419 457 483 577 595 601 615 655 741 756 771 774 836 840 877 888 915 920 927 939 956 968 981 992 993 1000 1126 1129 1135 1186 1227 1291 1314 1369 1414 1420 1423 1429 1480 1484 1651 1992 3000 3005 3068 3095 3097 3097 3098 3105 3112 3118", "to_the_nearest_spectators_Å": ["H11–H(l) 2.40", "H15–H(l) 2.46", "H11–H(l) 2.61"], "structure_Å": "Ru1 0.00 0.00 3.79; C2 0.37 0.01 1.48; H3 -0.99 -0.70 1.69; H4 0.26 1.18 1.76; C5 1.40 -0.61 2.39; C6 2.07 0.33 3.25; H7 2.30 1.33 2.85; H8 2.81 -0.07 3.95; C9 0.98 -1.80 3.10; H10 1.69 -2.25 3.79; H11 0.30 -2.50 2.60; C12 -0.99 1.86 4.63; H13 -0.82 2.89 4.32; C14 -1.96 1.07 3.97; H15 -2.53 1.50 3.15; C16 -2.19 -0.29 4.34; H17 -2.92 -0.88 3.80; C18 -1.34 -0.88 5.31; H19 -1.44 -1.94 5.53; C20 -0.33 -0.12 5.97; H21 0.33 -0.59 6.70; C22 -0.15 1.25 5.60; H23 0.67 1.82 6.05; Ru(s) -0.89 -0.78 0.01; Ru(s) 1.83 -0.77 -0.01; Ru(s) 0.48 1.58 -0.05; H(l) -0.88 -3.89 1.03; H(l) -3.57 0.80 1.03; H(l) 1.83 -3.90 1.02"}}, "notes": ["In RPBE the reactant lies above the free molecule at this structure, so barriers and rates from that state mean little there."], "doubts": ["The barrier to getting through the layer from the gas has no estimate here, and may be what limits this step."], "run_times": ["a search for a fragment's layers with the learned potential PET-MAD (138 atoms): 2,236 s on 16 vCPUs (AMD EPYC).", "anneals by molecular dynamics, and relaxations with a learned potential, and not DFT (116 atoms): 110 s on one shared H100.", "relaxations with a learned potential, and not DFT (116 atoms): 1 s on one shared H100.", "rev-vdW-DF2 relaxation of a slab in our DFT code, 5 runs (116 atoms): 65 to 98 s each on 16 vCPUs (AMD EPYC).", "rev-vdW-DF2 single point on a slab in our DFT code, with a search for lower electronic states, 4 runs (116 to 139 atoms): 39 to 1,396 s each on 16 vCPUs (AMD EPYC, Intel Xeon).", "a search for a fragment's poses with the learned potential PET-MAD (123 atoms): 1,322 s on 16 vCPUs (AMD EPYC).", "a search for a step's saddles with the learned potential PET-MAD, 2 runs (123 to 139 atoms): 3,388 to 3,734 s each on 16 vCPUs (AMD EPYC).", "a search for a fragment's poses among spectators with the learned potential PET-MAD (139 atoms): 398 s on 16 vCPUs (AMD EPYC).", "rev-vdW-DF2 search for a saddle and its ends in our DFT code, with the learned potential PET-MAD choosing the steps (139 atoms): 3,057 s on 16 vCPUs (Intel Xeon).", "r²SCAN+rVV10 single point on a slab in our DFT code, with a search for lower electronic states, 2 runs (116 to 139 atoms): 326 to 834 s each on 16 vCPUs (AMD EPYC, Intel Xeon).", "optB88-vdW single point on a slab in our DFT code, with a search for lower electronic states, 2 runs (116 to 139 atoms): 123 to 128 s each on 16 vCPUs (AMD EPYC).", "RPBE single point on a slab in our DFT code, with a search for lower electronic states, 2 runs (116 to 139 atoms): 71 to 135 s each on 16 vCPUs (AMD EPYC).", "rev-vdW-DF2 force constants of an adsorbate by finite differences in our DFT code, 4 runs (139 atoms): 1,494 to 4,258 s each on 16 vCPUs (AMD EPYC, Intel Xeon)."]}